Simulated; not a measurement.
{"formula": "K3Sc3CrTe8", "space_group": "R-3m", "property": "relaxed structure and formation energy", "method": {"name": "r²SCAN+rVV10", "program": "dft"}, "notes": ["A learned potential took the relaxation's first steps, and DFT finished it. No distortion of lower symmetry was looked for, except any that an order of spins or orbitals brings, so the crystal may be unstable against one.", "The values with spin–orbit coupling rest on a further run, with no atom moved and the spins started along c. All the others leave it out.", "The hull is built from a list of measured and predicted phases of these elements, in the same method. Most of those were relaxed by a learned potential and then loosely by DFT, which in a few left the potential's cell as it was.", "In our tests the cohesive energies of 22 transition metals missed by 0.4 eV per atom on average, and a compound carries its elements' errors in proportion.", "The states at the Fermi level are averaged over about 0.1 eV.", "A label such as Te1 counts that element's sites, in the structure's order.", "Our list of phases has no other structure of this formula, so none was compared.", "r²SCAN+rVV10 can give a metal moments that are too large, or that the real one lacks, and can choose the wrong order."], "structure": {"cell": {"a": 8.228, "c": 25.143}, "sites": [["K", "9d", 0.5, 0, 0.5], ["Sc", "9e", 0.5, 0, 0], ["Cr", "3a", 0, 0, 0], ["Te", "6c", 0, 0, 0.266], ["Te", "18h", 0.1609, 0.8391, 0.0647]], "relaxed_in": "r²SCAN+rVV10", "before_relaxation": {"source": "a calculated one from the Alexandria database", "space_group": "R-3m", "cell": {"a": 8.264, "c": 25.632}, "sites": [["K", "9d", 0.5, 0, 0.5], ["Sc", "9e", 0.5, 0, 0], ["Cr", "3a", 0, 0, 0], ["Te", "6c", 0, 0, 0.2667], ["Te", "18h", 0.1598, 0.8402, 0.0635]]}}, "values": {"formation_energy_eV_per_atom": -1.218, "energy_above_hull_meV_per_atom": 46, "cohesive_energy_eV_per_atom": 3.83, "band_gap_eV": 0.0, "states_at_fermi_level_per_eV_per_atom": 0.15, "unenhanced_sommerfeld_coefficient_mJ_per_K2_per_mol_of_atoms": 0.37, "density_g_per_cm3": 4.48, "volume_Å3_per_atom": 32.76, "magnetic_order": "antiferromagnetic", "kind_of_order_is_decided_in_this_method": true, "net_moment_μB_per_formula_unit": 0.0, "formation_energy_with_spin_orbit_eV_per_atom": -1.216, "band_gap_with_spin_orbit_eV": 0.0, "states_at_fermi_level_with_spin_orbit_per_eV_per_atom": 0.2, "dimensions_of_bonding": 3, "is_polar": false, "nearest_neighbours_Å": {"Cr–Te": 2.81, "Sc–Te": 2.91, "K–Te": 3.45}, "neighbours": {"K": "6 Te (2 at 3.45 and 4 at 3.47 Å)", "Sc": "6 Te (4 at 2.91 and 2 at 2.92 Å) [ScTe₆ octahedron, angles 86 to 94°]", "Cr": "6 Te at 2.81 Å [CrTe₆ octahedron]", "Te1": "3 Sc at 2.92 Å and 3 K at 3.45 Å", "Te2": "1 Cr at 2.81 Å, 2 Sc at 2.91 Å and 2 K at 3.47 Å"}, "lowest_mixture_of_other_formulas": [{"formula": "KScTe2", "space_group": "R-3m", "share_of_atoms": 0.8, "formation_energy_eV_per_atom": -1.485, "structure_is_by_analogy": true}, {"formula": "Cr5Te8", "space_group": "C2/m", "share_of_atoms": 0.173, "formation_energy_eV_per_atom": -0.442, "structure_is_from": "the Materials Project"}, {"formula": "Te", "share_of_atoms": 0.027}], "energy_above_that_mixture_meV_per_atom": 46}, "notes_on_the_results": {"notes": ["Through its 6 Te, Sc shares edges with 4 Sc and 2 Cr. Through its 6 Te, Cr shares edges with 6 Sc. That count leaves out K.", "The formation energy is relative to bcc K, hcp Sc (ferromagnetic in r²SCAN+rVV10, unlike the real metal; the moments lower that metal by about 40 meV per Sc atom), antiferromagnetic bcc Cr and trigonal Te.", "Its Fermi level lies about 0.6 eV below a gap of about 0.7 eV, with 2 holes between them for every 30 atoms."], "on_the_method": {"known_error": "On compounds with a large volume per atom in our tests, it missed measured formation enthalpies by 0.06 eV per atom and volumes by 1.7% on average. Its competing phases and elements may have used any of our builds. Put on one zero, their energies agreed within 0.13 meV per atom in nine of ten, but about one magnetic run in fifty ended in another state."}}, "run_times": {"relaxation_and_ground_state": ["The learned potential PET-OMat, first guess at the structure, which DFT may not use (15 atoms): 7 s on 4 vCPUs (AMD EPYC).", "r²SCAN+rVV10 single point, 2 runs (15 atoms, 25 k-points, spin-polarised): 16 s (light settings) and 21 s on 4 vCPUs (Intel Xeon).", "r²SCAN+rVV10 single point, 10 runs (spin-polarised): from 4 s (15 atoms, 25 k-points, light settings) to 52 s (30 atoms, 64 k-points, light settings) on 16 vCPUs, summing to 3.3 min.", "r²SCAN+rVV10 relaxation (15 atoms, 108 k-points, spin-polarised, 5 steps): 11 s on 16 vCPUs (AMD EPYC).", "r²SCAN+rVV10 single point with band energies (30 atoms, 100 k-points, bands at 89 k-points, spin-polarised): 4.5 min on 16 vCPUs (Intel Xeon).", "r²SCAN+rVV10 single point with density of states (30 atoms, 24 k-points, 192-point k-mesh for the density of states, spin-polarised): 1.9 min on 16 vCPUs (Intel Xeon).", "r²SCAN+rVV10+SOC single point with density of states (30 atoms, 24 k-points, 192-point k-mesh for the density of states): 5.5 min on 16 vCPUs (Intel Xeon).", "Together these used 4.2 vCPU-hours."]}}